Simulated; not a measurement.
{"formula": "SbAsO3", "space_group": "P2_1/c", "property": "point defect", "of": {"defect": "interstitial Sb"}, "method": {"name": "HSE06 supercell at one k-point, with the atoms held where r²SCAN+rVV10 left them after a search in PBEsol, and corrected for its size", "program": "VASP 6.6.1, with our DFT code for the band gap and the permittivities, and pydefect 0.10.1 for the correction", "known_error": "This sort of defect wasn't checked systematically, but donors' levels deeper than 0.1 eV were 0.3 eV from measured ones on average, and anion vacancies' 0.5 eV."}, "notes": ["Charges from +3 to −3 were calculated, in a supercell of 80 atoms whose images lie 10.2 Å apart. There, at one mean-value k-point, away from Γ, VASP relaxed 23 defect structures with PBEsol, and then, with r²SCAN+rVV10, the best at each charge that the defect held. A relaxation stops, often at its first step in the second functional, once it is predicted to gain under 4 meV more in the first or 8 meV in the second, and that gain is counted. One that runs out of steps may have up to 50 meV left. The size correction (after Kumagai and Oba) uses a static permittivity of 7.3 to 11.3 by axis.", "Only its likeliest places were calculated, so a lower one may have been missed. Only the nearest neighbours are listed, so longer bonds may be left out.", "The remaining notes are on the crystal's structure and ground state.", "The gap in r²SCAN+rVV10 is typically 20 to 30% too narrow, by our tests."], "caution": "Some of these results are doubtful; see the notes after them.", "values": {"host_band_gap_eV": 4.5, "stable_charges": null, "transition_levels": [{"charges": "+3/+1", "above_valence_band_eV": 1.86, "below_conduction_band_eV": 2.64}, {"charges": "+1/-1", "above_valence_band_eV": 2.62, "below_conduction_band_eV": 1.88}, {"charges": "-1/-3", "above_valence_band_eV": 4.12, "below_conduction_band_eV": 0.38}]}, "structure": {"cell": {"a": 4.553, "b": 13, "c": 6.735, "beta": 127.26}, "sites": [["Sb", "4e", 0.1846, 0.1444, 0.1772], ["As", "4e", 0.2801, 0.094, 0.7442], ["O", "4e", 0.0162, 0.5935, 0.6658], ["O", "4e", 0.1369, 0.2102, 0.5687], ["O", "4e", 0.3452, 0.6396, 0.4526]], "relaxed_in": "r²SCAN+rVV10", "starting_structure": "a measured one from the Crystallography Open Database"}, "ground_state": {"method": "r²SCAN+rVV10", "program": "our DFT code", "energy_above_hull_meV_per_atom": 0, "magnetic_order": "none"}, "notes_on_the_results": {"notes": ["VASP then ran HSE06 on seven of the defect's structures and on the perfect cell, with the atoms held. Those are the states that were stable in r²SCAN or might become so, and the hybrid hasn't tested any other charge. The valence-band top is the perfect cell's highest level, moved by r²SCAN's step from its k-point to the true top, and the gap of 4.5 eV is HSE06's by our DFT code. These values leave out spin–orbit coupling, which narrows the ground state's gap by 0.03 eV.", "The study in r²SCAN has these doubts. A separate search, for the crystal's doping limits, found this defect lower, with a formation energy at the valence-band top of −2.13 eV at a charge of +5. So which charges are stable isn't settled, nor is any level or energy that this undercuts. The hybrid ran only on its structures, so a level beside a charge of +5 isn't settled here either.", "As the Fermi level rises through the gap, the defect's charge seems to go from +3 to +1, then −1, then −3. (+3/+1) lies 1.86 eV above the valence-band top and 2.64 eV below the conduction-band bottom. It takes more than one electron at once (negative U), and there the charge +2 lies 0.18 eV higher. (+1/−1) lies 2.62 eV above the valence-band top and 1.88 eV below the conduction-band bottom. It takes more than one electron at once (negative U), and there the charge 0 lies 0.18 eV higher. (−1/−3) lies 4.12 eV above the valence-band top and 0.38 eV below the conduction-band bottom. It takes more than one electron at once (negative U), and there the charge −2 lies 0.34 eV higher.", "Counting from the valence-band top, the study from r²SCAN+rVV10's energies, in the same gap, has (+3/+1) at 1.85 eV; (+1/−1) at 2.62 eV; (−1/−3) at 3.96 eV.", "At a charge of +3, it has 4 O at 2.04 to 2.21 Å. At a charge of +1, it has 3 O at 2.09 to 2.25 Å, and 2 O atoms have moved 0.7 to 0.9 Å off their sites. At a charge of −1, it has 1 O at 1.96 Å, and one O atom has moved 2.1 Å off its site. At a charge of −3, it has 3 As at 2.64 to 3.31 Å, 3 O at 2.70 to 3.20 Å and 2 Sb at 2.87 to 3.33 Å, and 2 O atoms have moved 1.1 to 1.4 Å off their sites.", "At a charge of −2, HSE06 leaves a force of 0.9 eV/Å, net of any in the perfect cell, on an atom of a localised state that misses being stable by 0.34 eV, so that state might gain up to some tenths of an eV by relaxing.", "At a charge of +3 at least one starting structure didn't settle, or rearranged the whole cell, and is left out. The search stops at a charge of +3, though the defect has more electrons to lose. So a level may be missing where the Fermi level is low.", "HSE06 often makes so wide a gap too narrow, by a few tenths of an eV or, in the widest, by over 2 eV, so levels may lie further from one edge or both than is given, and one just inside the true gap may be missed."]}, "run_times": {"this_property": ["Our DFT code, r²SCAN single point (20 atoms, 30 k-points): 13 s on 4 vCPUs (AMD EPYC).", "Our DFT code, r²SCAN single point (20 atoms, 112 k-points): 9 s on 16 vCPUs (AMD EPYC).", "Our DFT code, r²SCAN single point with band energies, 2 runs (20 atoms, 30 k-points): 9 s (bands at 48 k-points) and 10 s (bands at 83 k-points) on 16 vCPUs (AMD EPYC).", "Our DFT code, r²SCAN single point with band energies, 2 runs (20 atoms): 17 s (30 k-points, bands at 20 k-points) and 18 s (72 k-points, bands at 4 k-points) on 4 vCPUs (AMD EPYC).", "Our DFT code, HSE06 single point with band energies (20 atoms, 16 k-points, bands at 3 k-points): 73 s on 16 vCPUs (AMD EPYC).", "Our DFT code, r²SCAN DFPT Γ-point phonons, permittivity and Born charges with their ground state (20 atoms, 30 k-points, further k-points of its own for the field's response): 62 s on 16 vCPUs (AMD EPYC).", "pydefect, finite-size charge corrections, 34 runs: 2 to 3 s each on 4 vCPUs, summing to 74 s.", "Its runs, timed or not, include those on the perfect crystal, and the semilocal search for the defect's structures."]}}